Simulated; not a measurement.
{"formula": "Cr4GaC2S", "space_group": "P-6m2", "property": "orbital make-up of the electronic states", "method": {"name": "r²SCAN, with Löwdin's projections of the states", "program": "our DFT code", "known_error": "In our tests on 61 crystals, our DFT code and VASP agreed within 0.05 eV on a centre and 1 point on a share nine times in ten, but another choice of orbitals often changes a share by 10 to 60% of itself, and typically moves a centre by 0.1 eV, or by 0.3 for an early metal's d and 0.7 for a metal's p."}, "notes": ["Our DFT code projects the states on free atoms' orbitals, made orthogonal by Löwdin's method, and our own script averages over energy, so counts and shares are approximate.", "A shell's centre is the mean energy of the middle 80% of its filled states, over all its element's atoms, and its marks are the means around their 10% and 90% points. Its count includes its share of the bonds, so a formally empty shell has one too.", "Energies are from the Fermi level, and states are counted down to −17 eV. A shell may have gaps between its marks, so its centre is a mean and needn't be a level. Weight in a distant band can pull a mark far out, and the centre too.", "Densities of states are of both spins, and are converged to about 5%, except beside narrow peaks and in dips. Those at the Fermi level are averaged over about 0.1 eV, so beside a steep edge they take in its tail.", "The rest of the states lies in shells that aren't named, such as most elements' outer s, or in no orbital, as between the atoms. Most metals' empty p shells aren't projected on, so their neighbours' counts and shares take in part of that weight.", "The remaining notes are on the crystal's structure and ground state.", "r²SCAN can give a metal moments that are too large, or that the real one lacks, and can choose the wrong order."], "structure": {"cell": {"a": 3.074, "c": 11.497}, "sites": [["Cr", "2g", 0, 0, 0.3564], ["Cr", "2h", "1/3", "2/3", 0.1794], ["Ga", "1a", 0, 0, 0], ["C", "2i", "2/3", "1/3", 0.2636], ["S", "1d", "1/3", "2/3", 0.5]], "relaxed_in": "r²SCAN", "starting_structure": "a calculated one from the Open Quantum Materials Database"}, "values": {"filled_shells": {"Cr 3d": {"electrons_per_atom": 4.9, "centre_eV": -2.75, "lower_mark_eV": -6.6, "upper_mark_eV": -0.8}, "Ga 4s": {"electrons_per_atom": 1.2, "centre_eV": -6.35, "lower_mark_eV": -9.1, "upper_mark_eV": -3.0}, "Ga 4p": {"electrons_per_atom": 2.1, "centre_eV": -3.19, "lower_mark_eV": -7.8, "upper_mark_eV": -0.9}, "C 2p": {"electrons_per_atom": 3.4, "centre_eV": -4.38, "lower_mark_eV": -6.3, "upper_mark_eV": -2.0}, "S 3p": {"electrons_per_atom": 4.6, "centre_eV": -5.22, "lower_mark_eV": -7.5, "upper_mark_eV": -2.0}}, "states_at_the_fermi_level_per_eV_per_atom": 0.24, "mean_states_per_eV_per_atom_in_ranges_from_the_fermi_level": {"−1.5 to 0 eV": 0.63, "−0.3 to 0 eV": 0.17, "0 to 0.3 eV": 0.34, "0 to 1.5 eV": 0.49}, "shares_at_the_fermi_level_percent": {"Cr 3d": 78, "Ga 4p": 13, "C 2p": 4, "S 3p": 1, "the rest": 3}, "states_at_the_fermi_level_per_eV_per_atom_of_its_element": {"Cr 3d": 0.38, "Ga 4s": 0.009, "Ga 4p": 0.26, "C 2p": 0.035, "S 3p": 0.021}}, "ground_state": {"method": "r²SCAN", "program": "our DFT code", "energy_above_hull_meV_per_atom": 21, "magnetic_order": "antiferromagnetic"}, "notes_on_the_results": {"notes": ["Within 1.5 eV of the Fermi level the density of states, per eV and atom and averaged over about 0.1 eV, is highest (1.20) at −0.85 eV. It stays above half of that from −1.23 to −0.63 eV. Within 1.5 eV of the Fermi level it is lowest (0.17) at −0.30 eV."]}, "run_times": {"this_property": ["Our DFT code, r²SCAN single point with density of states (16 atoms, 507 k-points, 1,875-point k-mesh for the density of states, spin-polarised): 40 s on 16 vCPUs (AMD EPYC)."]}}